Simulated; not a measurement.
{"material": "amorphous Ti₃₁Hf₃₀Ta₂₆Nb₁₃ oxide", "family": "amorphous high-κ oxides", "design": {"base": "Hf", "second": "Nb", "second_percent": 13, "third": "Ta", "third_percent": 26, "fourth": "Ti", "fourth_percent": 31, "nitrogen": 0}, "nominal_atomic_percent": {"Hf": 9.39, "Nb": 4.07, "O": 68.7, "Ta": 8.14, "Ti": 9.7}, "method": "One cell of this glass, which learned potentials quenched from the melt and DFT then relaxed. One cell's values scatter about the glass's. Springs kept the hot anions from pairing. So fast a quench leaves more disorder than a real glass has, and the composition may really crystallise or unmix. VASP then calculated the cells in r²SCAN+rVV10 at one k-point, without spin. A cell counts as relaxed if no force is over 0.15 eV/Å. A learned potential proposes how the ions follow a strain or a field, and directions in which it slides are pinned. That can leave one cell's modulus a fifth too high. The moduli are Voigt's averages, an upper bound. Neighbours are counted within 1.32 times the cation's usual distance to its three nearest anions, and their means are over the cations. The mean bond length averages each kind of bond's median. The formation energy is from the elements' crystals and molecules, whose runs had their own cutoff and k-meshes, with no correction. The electrons' responses are plain r²SCAN's. The spectrum is of independent electrons on a finer mesh, with the empty bands raised by HSE06's shift. Tauc's line is fitted where α is 30,000 to 200,000 per cm, and no gap is given where it ends well below the cells' lowest transitions. The index is at 633 nm, from ε∞ in a finite field, with that spectrum's dispersion.", "check_against_measurements": {"summary": "Against measurements on dense films and bulk glasses of oxides and oxynitrides, this method's mean error, and its root-mean-square error in a change, were: density 1% low and 5% (45 cases); Young's modulus 18% low and 21% (29 cases); index 1% high and 3% (34 cases); dielectric constant κ 3% low and 37% (76 cases); Tauc gap 13% low and 23% (31 cases, and 1 with no value). Over amorphous materials of all sorts, they were 1% high and 2% for 50 bond lengths, and 1% high and 13% for 53 coordination numbers. No formation energy or thermal conductivity was compared.", "properties": {"density": {"bar": "met", "least_change_taken_as_resolved": "12%"}, "Young's modulus": {"bar": "missed, with an error in a change of 21% (23% among films), against a bar of 11% and 64% for predicting no change", "least_change_taken_as_resolved": "26%"}, "refractive index": {"bar": "missed, with an error in a change of 4.1% among films, against a bar of 3.5% and 19% for predicting no change", "least_change_taken_as_resolved": "7%"}, "dielectric constant κ": {"bar": "missed, with an error in a change of 37% (45% among films), against a bar of 15% and 90% for predicting no change", "least_change_taken_as_resolved": "57%"}, "Tauc gap": {"bar": "missed, with an error in a change of 23%, against a bar of 9% and 39% for predicting no change", "least_change_taken_as_resolved": "26%"}, "mean bond length": {"bar": "missed, with an error in a change of 2.7% among films, against a bar of 2% and 22% for predicting no change", "least_change_taken_as_resolved": "4%"}, "mean coordination number": {"bar": "missed, with an error in a change of 13% (15% among films), against a bar of 10% and 69% for predicting no change", "least_change_taken_as_resolved": "17%"}}}, "atoms_in_the_cell": {"Hf": 9, "Nb": 4, "O": 68, "Ta": 8, "Ti": 10}, "density_g_per_cm3": 6.584, "youngs_modulus_gpa": 96.902, "mean_coordination": 5.839, "mean_bond_length_angstrom": 2.001, "formation_energy_ev_per_atom": -3.261, "static_dielectric_constant": 23.084, "refractive_index": 2.196, "tauc_gap_ev": 4.382, "bulk_modulus_gpa": 90.507, "shear_modulus_gpa": 36.662, "electronic_dielectric_constant": 4.609, "hse06_gap_between_levels_at_gamma_ev": 4.168, "failures": [], "structure_from_the_learned_potential": {"cubic_cell_side_angstrom": 10.844, "positions_angstrom": {"Hf": [[2.399, 9.14, 0.883], [7.559, 0.802, 3.355], [10.518, 7.226, 1.185], [8.915, 7.119, 9.104], [8.757, 10.406, 9.923], [1.887, 1.53, 1.965], [5.632, 7.949, 9.858], [7.561, 5.138, 0.771], [9.329, 2.422, 0.608]], "Nb": [[8.897, 3.494, 8.345], [0.043, 3.977, 2.913], [3.381, 9.055, 6.852], [4.413, 0.153, 3.957]], "O": [[5.857, 3.848, 10.734], [4.2, 9.272, 10.656], [6.588, 4.654, 2.43], [10.661, 2.094, 2.623], [10.194, 6.276, 10.297], [2.353, 5.251, 4.466], [6.871, 9.777, 0.137], [9.874, 0.495, 0.385], [4.418, 3.12, 8.841], [0.276, 0.591, 6.516], [7.888, 2.035, 1.937], [9.526, 4.275, 1.598], [1.77, 7.431, 4.029], [0.845, 5.776, 2.11], [8.341, 10.801, 7.918], [1.418, 8.772, 5.919], [3.532, 7.349, 6.191], [10.005, 2.27, 9.179], [9.605, 3.582, 6.606], [7.163, 3.025, 7.964], [7.294, 4.872, 5.249], [10.693, 10.465, 9.064], [5.817, 0.721, 8.033], [6.996, 7.838, 3.403], [7.32, 8.605, 8.662], [1.722, 0.153, 0.335], [8.49, 6.794, 1.57], [0.782, 2.81, 4.866], [0.664, 2.484, 0.402], [0.757, 8.806, 2.016], [3.481, 10.677, 2.038], [8.983, 1.219, 4.661], [2.461, 4.519, 9.568], [10.842, 6.208, 5.938], [0.888, 10.765, 3.712], [9.912, 7.774, 3.482], [3.26, 2.22, 6.361], [4.575, 9.058, 4.048], [3.359, 7.749, 2.077], [5.895, 10.618, 2.484], [2.248, 4.476, 6.647], [7.695, 1.421, 10.142], [5.023, 8.992, 7.939], [1.706, 6.748, 7.891], [4.574, 3.692, 4.478], [9.13, 8.624, 0.086], [3.799, 10.529, 5.79], [1.993, 3.537, 2.805], [5.858, 1.174, 4.473], [8.811, 5.487, 7.916], [3.066, 1.562, 3.784], [9.986, 9.469, 5.341], [8.36, 9.817, 2.787], [3.311, 2.541, 0.845], [8.327, 7.161, 5.816], [9.763, 4.709, 4.163], [7.153, 9.708, 5.582], [5.088, 1.126, 10.65], [4.657, 6.21, 3.711], [7.111, 6.487, 10.088], [2.063, 9.598, 8.103], [1.758, 1.82, 8.678], [5.912, 7.769, 1.181], [9.94, 8.331, 7.913], [1.543, 7.61, 10.712], [8.458, 3.973, 10.249], [3.554, 5.303, 1.262], [4.133, 6.71, 9.502]], "Ta": [[2.715, 3.329, 4.818], [2.775, 3.13, 7.901], [8.464, 8.505, 4.572], [6.12, 2.086, 9.337], [6.769, 10.019, 7.391], [0.254, 9.687, 7.258], [9.113, 5.323, 5.852], [3.934, 4.018, 0.025]], "Ti": [[5.111, 7.777, 2.961], [10.758, 1.14, 4.802], [5.176, 10.539, 0.787], [5.913, 4.827, 4.055], [7.653, 8.513, 1.55], [2.314, 6.433, 9.46], [0.569, 8.875, 4.003], [2.598, 6.138, 2.796], [1.79, 6.489, 5.903], [0.656, 1.097, 9.981]]}}, "structure_relaxed_by_dft": {"cubic_cell_side_angstrom": 10.798, "positions_angstrom": {"Hf": [[2.396, 9.093, 0.833], [7.511, 0.771, 3.357], [10.465, 7.198, 1.183], [8.875, 7.102, 9.061], [8.745, 10.336, 9.818], [1.818, 1.465, 2.004], [5.614, 7.929, 9.791], [7.563, 5.12, 0.768], [9.273, 2.372, 0.612]], "Nb": [[8.885, 3.47, 8.289], [0.035, 3.965, 2.887], [3.383, 9.012, 6.766], [4.396, 0.139, 3.974]], "O": [[5.833, 3.808, 10.696], [4.198, 9.266, 10.581], [6.53, 4.667, 2.403], [10.544, 2.074, 2.614], [10.095, 6.192, 10.279], [2.262, 5.185, 4.395], [6.869, 9.746, 0.148], [9.861, 0.46, 0.367], [4.407, 3.071, 8.829], [0.289, 0.641, 6.497], [7.796, 1.979, 1.907], [9.445, 4.251, 1.578], [1.758, 7.402, 4.014], [0.835, 5.743, 2.086], [8.333, 10.748, 7.813], [1.491, 8.894, 5.82], [3.49, 7.26, 6.166], [10.003, 2.266, 9.14], [9.567, 3.579, 6.543], [7.147, 2.983, 7.911], [7.244, 4.898, 5.223], [10.685, 10.445, 8.999], [5.799, 0.717, 8.09], [6.946, 7.805, 3.429], [7.321, 8.634, 8.646], [1.734, 0.151, 0.338], [8.444, 6.779, 1.589], [0.747, 2.809, 4.831], [0.66, 2.475, 0.429], [0.771, 8.779, 1.997], [3.477, 10.595, 2.052], [8.902, 1.236, 4.669], [2.435, 4.467, 9.532], [10.793, 6.22, 5.918], [0.89, 10.774, 3.654], [9.884, 7.747, 3.48], [3.26, 2.205, 6.318], [4.416, 8.977, 4.143], [3.359, 7.742, 2.035], [5.877, 10.383, 2.563], [2.24, 4.463, 6.607], [7.728, 1.368, 10.076], [5.037, 8.892, 7.863], [1.676, 6.686, 7.867], [4.531, 3.708, 4.423], [9.111, 8.566, 0.059], [3.942, 10.564, 5.862], [1.955, 3.453, 2.768], [5.812, 1.245, 4.389], [8.77, 5.461, 7.879], [3.049, 1.529, 3.782], [9.964, 9.465, 5.317], [8.357, 9.766, 2.772], [3.297, 2.477, 0.875], [8.29, 7.177, 5.838], [9.718, 4.743, 4.12], [7.119, 9.741, 5.493], [5.164, 1.142, 10.711], [4.586, 6.211, 3.673], [7.078, 6.476, 10.045], [2.104, 9.512, 8.065], [1.795, 1.782, 8.647], [5.873, 7.761, 1.181], [9.942, 8.304, 7.886], [1.492, 7.572, 10.652], [8.37, 3.905, 10.186], [3.487, 5.263, 1.265], [4.096, 6.681, 9.476]], "Ta": [[2.691, 3.288, 4.774], [2.782, 3.104, 7.868], [8.423, 8.494, 4.56], [6.149, 2.136, 9.371], [6.708, 10.022, 7.331], [0.28, 9.675, 7.205], [9.069, 5.331, 5.824], [3.888, 3.957, 0.047]], "Ti": [[5.077, 7.806, 2.983], [10.676, 1.15, 4.785], [5.167, 10.471, 0.829], [5.87, 4.848, 4.026], [7.612, 8.492, 1.533], [2.288, 6.378, 9.438], [0.587, 8.859, 3.966], [2.589, 6.162, 2.787], [1.805, 6.366, 5.904], [0.672, 1.105, 9.952]]}}, "run_times": ["melt and quench on the learned potential PET-MAD-S 1.6 (with VASP's single points, to correct its pressure), 6 runs (99 atoms): 5,917 to 11,341 s each on 4 vCPUs (AMD EPYC).", "r²SCAN+rVV10 relaxation in VASP, 6 runs (99 atoms): 304 to 10,693 s each on 16 vCPUs (AMD EPYC).", "r²SCAN response to a field in VASP, 4 runs (99 atoms): 1,748 to 4,800 s each on 16 vCPUs (AMD EPYC).", "r²SCAN response to a field in VASP (again, by damped steps, as the Born charges had missed their sum rule) (99 atoms): 1,864 s on 16 vCPUs (AMD EPYC).", "r²SCAN+rVV10 force constants in VASP, 4 runs (99 atoms): 412 to 811 s each on 16 vCPUs (AMD EPYC).", "r²SCAN+rVV10 elastic constants in VASP, 6 runs (99 atoms): 898 to 1,987 s each on 16 vCPUs (AMD EPYC, Intel Xeon).", "HSE06 levels in VASP, 4 runs (99 atoms): 227 to 367 s each on 16 vCPUs (AMD EPYC).", "r²SCAN optical spectrum in VASP, 4 runs (99 atoms): 661 to 1,165 s each on 16 vCPUs (AMD EPYC)."]}